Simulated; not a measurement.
{"formula": "GeSiSe3", "space_group": "C2/m", "property": "point defect", "of": {"defect": "Si vacancy"}, "method": {"name": "r²SCAN+rVV10 supercell at one k-point, searched from several starting structures in PBEsol, corrected for its size, and set against HSE06's band edges", "program": "VASP 6.6.1, with our DFT code for the band edges and the permittivity, and pydefect 0.10.1 for the correction"}, "notes": ["Charges from +2 to −4 were calculated, in a supercell of 50 atoms whose images lie 10.9 Å apart. There, at one mean-value k-point, away from Γ, VASP relaxed 35 defect structures with PBEsol, and then, with r²SCAN+rVV10, the best at each charge that the defect held. A relaxation stops, often at its first step in the second functional, once it is predicted to gain under 4 meV more in the first or 8 meV in the second, and that gain is counted. One that runs out of steps may have up to 50 meV left. The size correction (after Kumagai and Oba) uses a static permittivity of 7.3 to 11.8 by axis."], "caution": "Some of these results are doubtful; see the notes after them.", "structure": {"cell": {"a": 11.943, "b": 3.627, "c": 11.646, "beta": 91.08}, "sites": [["Ge", "4i", 0.101, 0, 0.1245], ["Si", "4i", 0.3911, 0, 0.296], ["Se", "4i", 0.1478, 0, 0.5868], ["Se", "4i", 0.312, 0, 0.1205], ["Se", "4i", 0.4155, 0, 0.7193]], "relaxed_in": "r²SCAN+rVV10", "starting_structure": "a calculated one from the Alexandria database"}, "values": {"stable_charges": null, "transition_levels": null, "formation_energy_with_fermi_level_at_valence_band_top_eV": null, "formation_energy_with_fermi_level_in_mid_gap_eV": null}, "ground_state": {"method": "r²SCAN+rVV10", "program": "our DFT code", "energy_above_hull_meV_per_atom": 63, "magnetic_order": "none"}, "notes_on_the_results": {"notes": ["The band edges are HSE06's, by our DFT code, 1.5 eV apart. Aligned by the mean electrostatic potential, HSE06's valence-band top lies 0.28 eV below r²SCAN+rVV10's, and its conduction-band bottom 0.21 eV above r²SCAN+rVV10's, whose gap is 1.05 eV with the supercell's settings. Unless it is said below, a deep level stays put while those edges move, so its depth changes by that edge's shift.", "The defect's levels aren't settled, since at a charge of −1, −2, −3 and −4 the whole cell rearranged. Started from the same rearrangement, the perfect supercell gains nothing that matters in PBEsol, so the rearrangement is the defect's own, and reaches too far for this cell.", "The study goes on without counting those runs of the defect, so none of the numbers below is settled. That leaves no calculated state at a charge of −3 and −4, though one there may be stable. It may lie far lower, so any formation energy below may be far too high, and any charge beyond those that were calculated is a guess. As the Fermi level rises through the gap, the defect's charge goes from +2 to 0, then −2. (+2/0) lies 0.16 eV above the valence-band top and 1.38 eV below the conduction-band bottom. It takes more than one electron at once, and there the charge +1 lies at most 0.16 eV higher (which is what a free hole adds to the charge of 0), so the size of any negative U isn't known. (0/−2) lies 0.90 eV above the valence-band top and 0.65 eV below the conduction-band bottom. It takes more than one electron at once (negative U), and there the charge −1 lies 0.17 eV higher. At a charge of −2 the hole has a wide orbital made of the band's own states, so that hole's energy is counted from the valence-band top, and moves with it from r²SCAN to HSE06.", "At a charge of −2, one Ge atom nearby moves 1.3 Å, and then has 4 Se at 2.53 to 3.04 Å and 1 Ge at 3.02 Å, while 2 other Ge atoms move 1.1 to 1.3 Å towards the site. At a charge of 0, one Se atom nearby moves 1.1 Å towards the site, and then has 1 Si at 2.35 Å and 1 Se at 2.37 Å, while 2 other Se atoms move 0.6 to 0.9 Å, and 4 atoms have between them formed 2 Se–Se bonds of 2.37 to 2.45 Å. At a charge of +2, one Se atom nearby moves 2.1 Å, into the empty site, and then has 3 Se at 2.41 to 2.65 Å, and 5 atoms have between them formed 4 Se–Se bonds of 2.41 to 2.84 Å.", "Formation energy, not settled: 2.37 eV with the Fermi level in mid-gap (2.05 eV at the valence-band top and 1.08 eV at the conduction-band bottom), under the conditions of growth that favour the defect most, with a chemical potential, counted from the element at 0 K, of −0.67 eV for Si, in equilibrium with solid GeSe from Alexandria, solid SiSe₂ (structure by analogy) and solid GeSe₂ from the Materials Project. Under the conditions that favour it least, it costs 0.13 eV more. These energies put the crystal 63 meV per atom above its competing phases of other formulas, so it is taken as level with them, which narrows the chemical potentials' range or fixes them.", "At a charge of −1 the defect can capture an electron from the conduction-band bottom, which frees 0.82 eV. Its luminescence isn't settled, since its levels aren't, so these numbers are only for information. The atoms then rearrange, by 29.0 amu^½ Å in mass-weighted distance, and give 1.23 eV to phonons, which is more than that, so it gives off no light. An atom moves by 1.5 Å or more, so that distance is too long if a like site lies nearer. By the forces that set off that motion, the phonons' mean energy is 19 meV, and so the Huang–Rhys factor is 64. The two states' parabolas cross 0.03 eV up, which is the classical barrier to capture without light. Any error in HSE06's gap passes into these energies. This capture is at the level (−1/−2), 0.72 eV above the valence-band top and 0.82 eV below the conduction-band bottom. That isn't among the levels above, since the state at a charge of −1 misses being stable by 0.17 eV where it comes nearest. In that state, with one unpaired electron and 63% of the atoms' spin on one Si and one Se, one Se atom nearby moves 2.7 Å, into the empty site, and then has 2 Se at 2.38 to 2.45 Å.", "At a charge of +2, +1, 0, −1 and −2 at least one starting structure didn't settle, or rearranged the whole cell, and is left out. At a charge of −2 or above, the vacancy's holes can bond the anions around it in many ways. So further starting structures brought those anions together, or moved one towards the empty site. The most promising new structures, if any, were also relaxed in r²SCAN+rVV10, and count where it finds them clearly lower. A still lower one isn't ruled out. That near the valence-band top, and at so high a charge, (+2/0) may not lie in the gap at all, given the error of the correction for the cell's size. Not every starting structure settled in the search for a distortion that traps a hole at a charge of −2, so a lower state at a charge of −1 may have been missed.", "These further numbers aren't settled. States at a charge of −1, −2, −3 and −4 aren't counted, since the whole cell rearranged. If they are counted, then by r²SCAN+rVV10's own states, at +2, 0, −1, −2, −3 and −4, (0/−1) lies 0.38 eV above the valence-band top, (−1/−3) lies 0.58 eV above the valence-band top, (−3/−4) lies 0.51 eV below the conduction-band bottom and the uncounted state at a charge of −2 misses being stable by 0.07 eV. The formation energy in mid-gap is then 1.60 eV, under the conditions of growth that favour the defect most.", "At a charge of +2 it has in effect become Se on Si's site beside a vacancy of Se. No barrier to that change was calculated, so a plain vacancy may persist, with other levels. Only the nearest neighbours are listed, so longer bonds may be left out.", "The remaining notes are on the crystal's structure and ground state.", "At its size, the gap in r²SCAN+rVV10 is typically 20 to 40% too narrow, by our tests, and can be under half the real one."], "on_the_method": {"known_error": "This sort of defect wasn't checked systematically, but donors' levels deeper than 0.1 eV were 0.4 eV from measured ones on average, and anion vacancies' 0.6 eV; formation energies were 0.5 eV off for Schottky and Frenkel pairs, nearly all in halides, and a like calculation of neutral oxygen vacancies was 0.8 eV off."}}, "run_times": {"this_property": ["Our DFT code, r²SCAN single point, 2 runs (10 atoms): 9 s (48 k-points) and 18 s (160 k-points) on 4 vCPUs (Intel Xeon 6975P-C).", "Our DFT code, r²SCAN single point with band energies, 3 runs (10 atoms, 48 k-points): from 9 s (bands at 10 k-points) to 17 s (bands at 31 k-points) on 4 vCPUs (Intel Xeon), summing to 42 s.", "Our DFT code, HSE06 single point with band energies (10 atoms, 96 k-points, bands at 2 k-points): 35 min on 16 vCPUs (AMD EPYC).", "Our DFT code, r²SCAN single point with band energies (10 atoms, 96 k-points, bands at 4 k-points): 15 s on 4 vCPUs (AMD EPYC).", "Our DFT code, r²SCAN DFPT Γ-point phonons, permittivity and Born charges with their ground state (10 atoms, 96 k-points, 324-point k-mesh for the density and further k-points of its own for the field's response): 1.9 min on 16 vCPUs (AMD EPYC).", "pydefect, finite-size charge corrections, 37 runs: 2 to 4 s each on 4 vCPUs, summing to 87 s.", "Its runs, timed or not, include those on the perfect crystal, and any on an element, but not those behind its hull of competing phases."]}}